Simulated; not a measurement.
{"formula": "Mg4TiPt5", "space_group": "P4/mmm", "property": "magnetic moments under pressure", "method": {"name": "r²SCAN, from cells of slightly less and more volume with the shape and atoms relaxed, at 0 K", "program": "dft", "known_error": "In our tests of r²SCAN on three strongly magnetic metals, the net moment's fall with pressure was within 12% of the measured one in two of them, but three times too small in YFe₂, and in 29 crystals whose d ln m/d ln V was 1 or more, another meta-GGA found no magnetic order in half, and typically differed by a factor of two in the rest."}, "notes": ["The values leave out spin–orbit coupling.", "The remaining notes are on the crystal's structure and ground state.", "r²SCAN can give a metal moments that are too large, or that the real one lacks, and can choose the wrong order."], "caution": "Some of these results are doubtful; see the notes after them.", "values": {"log_moment_slope_with_log_volume": null, "hydrostatic_bulk_modulus_GPa": 143}, "structure": {"cell": {"a": 2.947, "c": 17.837}, "sites": [["Mg", "2g", 0, 0, 0.2035], ["Mg", "2g", 0, 0, 0.401], ["Ti", "1a", 0, 0, 0], ["Pt", "1d", 0.5, 0.5, 0.5], ["Pt", "2h", 0.5, 0.5, 0.0984], ["Pt", "2h", 0.5, 0.5, 0.3016]], "relaxed_in": "r²SCAN", "starting_structure": "a calculated one from the Alexandria database"}, "ground_state": {"method": "r²SCAN", "program": "dft", "energy_above_hull_meV_per_atom": 9, "magnetic_order": "ferromagnetic", "kind_of_order_is_decided_in_this_method": false}, "notes_on_the_results": {"notes": ["With 2% less and more volume (steps of 0.02 in ln V), and the shape and atoms relaxed, in the same magnetic order, the pressure changes by +3.01 and −2.72 GPa, which is a bulk modulus of 143 GPa. Each 1% of volume changes a by 0.32% and c by 0.35%.", "The integral of the spin density's size, which is 0.08 μB per atom, changes by +0.55% when squeezed and by −1.53% when stretched. Those make no single slope, as where the spin state changes. The squeezed side alone gives a d ln m/d ln V of −0.27 and the stretched side −0.76, and neither counts as a result.", "The remaining notes are on the crystal's structure and ground state.", "The magnetic order is undecided, since the lowest states are too close to rank with confidence."]}, "run_times": {"this_property": ["r²SCAN relaxation in a fixed cell, 7 runs (10 atoms, 576 k-points, spin-polarised): from 15 s (1 step) to 24 s (3 steps) on 16 vCPUs (AMD EPYC), summing to 2.4 min."]}}